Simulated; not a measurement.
{"formula": "CsTbSnI6", "space_group": "P312", "property": "band gap", "method": {"name": "HSE06, without phonons or spin–orbit coupling, but for the values that name the coupling", "program": "our DFT code", "known_error": "In our tests on six semiconductors with 4f electrons in the core, HSE06's gap was narrower than the measured one, mostly an edge of absorption, by 0.35 eV on average and by up to 0.6."}, "notes": ["HSE06's band edges were sought on its k-mesh, at points where the ground state's bands lie at or near their edges, and where its own levels pointed to a narrower gap. So a place that symmetry doesn't fix is usually taken from those bands, and is only rough.", "Real 4f levels can lie within the gap, and absorb light below it.", "Coordinates of k are in the reciprocal axes of the conventional cell.", "The remaining notes are on the crystal's structure and ground state.", "Tb is calculated as trivalent, with its 4f electrons held in the core, so their moment and levels are left out. Its PAW file is pslibrary's, regenerated with an added f projector that was set by agreement with VASP.", "The ground state's values with spin–orbit coupling are our DFT code's without it, plus the changes that VASP finds in r²SCAN, since our DFT code can't add it with our PAW files that hold 4f electrons in the core."], "caution": "The crystal's structure or ground state is in some doubt; see the notes after the results.", "values": {"band_gap_eV": 3.43, "gap_type": "direct", "valence_top_at": "near k = (0.67, −0.33, 0.27)", "conduction_bottom_at": "near k = (0.67, −0.33, 0.27)", "least_direct_gap_eV": 3.43, "band_gap_with_spin_orbit_eV": 3.18, "least_direct_gap_with_spin_orbit_eV": 3.18}, "structure": {"cell": {"a": 8.079, "c": 7.852}, "sites": [["Cs", "1a", 0, 0, 0], ["Tb", "1d", "1/3", "2/3", 0.5], ["Sn", "1f", "2/3", "1/3", 0.5], ["I", "6l", 0.0115, 0.3885, 0.2697]], "relaxed_in": "r²SCAN+rVV10", "starting_structure": "a calculated one from the Alexandria database"}, "ground_state": {"method": "r²SCAN+rVV10", "program": "our DFT code", "energy_above_hull_meV_per_atom": 44, "band_gap_eV": 2.97, "band_gap_with_spin_orbit_eV": 2.73, "magnetic_order_without_4f_moments": "none"}, "notes_on_the_results": {"notes": ["The gap with spin–orbit coupling is HSE06's, less the 0.25 eV that the coupling takes from the gap in VASP's r²SCAN on this structure. That is only an estimate, and may be too wide, since VASP's band edges weren't searched for. The least direct gap with it is estimated in the same way. The coupling can't be added in our DFT code, since our PAW files with 4f electrons in the core are only scalar-relativistic.", "The remaining notes are on the crystal's structure and ground state.", "The ground state's band edges weren't searched for again with spin–orbit coupling, so its gap with that may be too wide."]}, "run_times": {"this_property": ["Our DFT code, HSE06 single point with band energies (9 atoms, 3×3×3 k-mesh, bands at 5 k-points): 3.2 min on 16 vCPUs (Intel Xeon)."]}}